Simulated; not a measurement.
{"reaction": "MoOF3 → MoF3 + O", "what": "Loss of O from trifluorooxomolybdenum as an atom, in the gas", "about": "Each species is calculated as one uncharged molecule in vacuum, in its lowest form found, whatever its form in a real solid, liquid or vapour. Molecules are chosen to fill series, and some have never been made.", "series": ["Loss of O from Mo(O)Z3 as an atom, in the gas"], "method": {"program": "The DFT code, in Gaussian basis sets, with all electrons and scalar relativity (X2C).", "structures": "Shapes, conformers and spins were searched with the learned potential OrbMol-v2. The lowest few of each spin were then relaxed in PBE0-D3(BJ), which also gave the harmonic vibrations. That used x2c-TZVPPall on C and H, and the energies' basis on other atoms.", "energies": "Single points on those structures, each with a search for lower electronic states, in x2c-TZVPPall (quadruple zeta from K on) with added diffuse functions, and with no counterpoise correction. Open shells are unrestricted, and so is a singlet where that lowers it. Each species has the spin that is lowest in ωB97M-V, which is the main method. ωB97M(2) is a double hybrid. Its second-order term can fail badly for a partly filled d shell, above all in the first row.", "CCSD(T)": "On restricted Hartree–Fock orbitals, in x2c-TZVPPall, plus MP2's change on going to x2c-QZVPPall with added diffuse functions. Hf to Hg instead have cc-pwCVTZ-PP and cc-pwCVQZ-PP, with core potentials. The valence is correlated, with any shells just under it, and the rest is frozen. It isn't extrapolated to a complete basis.", "thermal_terms": "An ideal gas at 1 bar, of rigid rotors with PBE0-D3(BJ)'s unscaled harmonic vibrations. The entropy of modes under about 100 cm⁻¹ is damped by Grimme's formula. Only one conformer counts, so entropies and free energies of floppy molecules are rough. All the methods share these terms, and the spin–orbit shift.", "charges_and_bond_orders": "Intrinsic charges and spin populations come from the DFT code's own form of intrinsic atomic orbitals, and bond orders are Wiberg–Mayer indices in similar orbitals.", "spin_orbit_coupling": "Its shift is that of self-consistent two-component PBE0, in a triple-zeta basis with spin–orbit core potentials on heavy atoms. A light degenerate radical has its first-order lowering instead, and a free F, Cl or Br atom has its hydride's shift plus that lowering (an atom's from the DFT code's built-in PBE atom)."}, "check_against_measurements": "This reaction counts as unchecked, as the check had too few cases like it. On 30 measured transition metals' bond enthalpies (nearly all to F, Cl or methyl, and none of them to Zr or Hf), ωB97M-V is off by a mean of 18 kJ/mol (4.8%), and passes the marks that were set beforehand.", "check_of_the_search": "Of 139 random reactions that were searched again, with 2.5 times the effort and other random starts, 0 of 263 species and 2 of 32 saddles came out over 4 kJ/mol lower. The largest fall in a barrier was 41 kJ/mol (13%). The reaction enthalpies moved by a mean of 0.1 kJ/mol (0.04%). That leaves out 1 whose repeat hadn't ended.", "products_less_reactants": {"enthalpy_at_298_K_kJ_per_mol": {"ωB97M-V": 566.0, "PBE0-D3(BJ)": 563.7, "r²SCAN-D4": 609.2, "ωB97M(2)": 601.9, "CCSD(T)": 579.2}, "agreement": "The 5 values agree on its sign. They span 46 kJ/mol, or 8% of ωB97M-V's.", "its_parts_kJ_per_mol": {"ωB97M-V electronic energy": 572.2, "spin–orbit shift": -0.9, "PBE0-D3(BJ) zero-point energy": -8.5, "heating to 298 K": 3.2}, "PBE0-D3(BJ)_entropy_at_298_K_J_per_mol_K": 124, "ωB97M-V_Gibbs_energy_at_1_bar_kJ_per_mol": {"298 K": 529, "500 K": 502, "700 K": 476}, "D3(BJ)_dispersion's_part_of_PBE0's_value_kJ_per_mol": 2.9}, "the_broken_bond_in_PBE0-D3(BJ)": {"ligand": "O", "distances_Å": {"Mo–O": 1.646}, "bond_order": 2.01, "relaxed_force_constant_N_per_m": 929, "ligand's_intrinsic_charge_e": -0.47, "ligand's_Bader_charge_e": -0.78, "electronic_energy_to_part_the_unrelaxed_fragments_kJ_per_mol": 643, "their_relaxation_afterwards_kJ_per_mol": {"the rest": -74, "the ligand": 0}}, "ceilings_on_the_rate": {"method": "A rough ceiling, as no path was searched: the equilibrium constant, times the rate at which the two products would rejoin if every collision of hard spheres 5 Å across did so, and at most kT/h. A barrier to rejoining, a change of spin or the need to line up makes the real rate lower, perhaps by powers of ten. It's the forward rate alone, in the high-pressure limit, so a small molecule at a reactor's pressure can be far slower, and a surface far faster. The rates aren't checked against measurements, and an error of 10 kJ/mol changes one 8-fold at 300 °C. The methods share their entropies, whose error can be tenfold too, and isn't in the spread.", "200 °C": {"log10_of_the_rate_per_s": {"ωB97M-V": -45.9, "PBE0-D3(BJ)": -45.6, "r²SCAN-D4": -50.6, "ωB97M(2)": -49.8, "CCSD(T)": -47.3}, "spread_across_methods_in_powers_of_ten": 5.0, "in_ωB97M-V": {"set_by": "the products' parting", "ΔH_kJ_per_mol": 567, "log10_of_the_prefactor_of_exp(−ΔH/RT)_per_s": 16.7}}, "300 °C": {"log10_of_the_rate_per_s": {"ωB97M-V": -34.9, "PBE0-D3(BJ)": -34.7, "r²SCAN-D4": -38.9, "ωB97M(2)": -38.2, "CCSD(T)": -36.1}, "spread_across_methods_in_powers_of_ten": 4.1, "in_ωB97M-V": {"set_by": "the products' parting", "ΔH_kJ_per_mol": 567, "log10_of_the_prefactor_of_exp(−ΔH/RT)_per_s": 16.7}}, "400 °C": {"log10_of_the_rate_per_s": {"ωB97M-V": -27.3, "PBE0-D3(BJ)": -27.1, "r²SCAN-D4": -30.6, "ωB97M(2)": -30.1, "CCSD(T)": -28.3}, "spread_across_methods_in_powers_of_ten": 3.5, "in_ωB97M-V": {"set_by": "the products' parting", "ΔH_kJ_per_mol": 567, "log10_of_the_prefactor_of_exp(−ΔH/RT)_per_s": 16.7}}}, "species": [{"species": "MoOF3", "name": "trifluorooxomolybdenum", "formula": "F3MoO", "spin": "doublet", "⟨S²⟩_in_ωB97M-V": 0.753, "starts_relaxed": {"by the learned potential": 16, "by DFT, until clearly higher": 5}, "in_PBE0-D3(BJ)": {"bonds_to_the_centre": [{"ligand": "O", "count": 1, "distances_Å": {"Mo–O": 1.646}, "bond_order": 2.01, "relaxed_force_constant_N_per_m": 929, "ligand's_intrinsic_charge_e": -0.47}, {"ligand": "F", "count": 3, "distances_Å": {"Mo–F": 1.85}, "bond_order": 0.72, "relaxed_force_constant_N_per_m": 432, "ligand's_intrinsic_charge_e": -0.5}], "angles_degrees": {"F–Mo–F": [95, 110], "F–Mo–O": [108, 123]}, "centre's_charge_e": {"intrinsic": 1.93, "Bader": 2.64}, "centre's_intrinsic_spin_population": 0.89, "dipole_moment_D": 1.33, "highest_filled_level_eV": -7.37, "orbital_gap_eV": 3.67, "zero_point_energy_kJ_per_mol": 23.8, "entropy_at_298_K_J_per_mol_K": 349, "strongest_harmonic_infrared_bands_[cm⁻¹,km/mol]": [[208, 13], [280, 10], [688, 273], [719, 144], [1083, 181]], "atoms_Å": "Mo 0.000 0.000 0.000; O -0.029 1.241 -1.081; F -0.844 0.083 1.644; F 1.765 -0.510 0.231; F -0.511 -1.547 -0.880"}}, {"species": "MoF3", "name": "molybdenum trifluoride", "formula": "F3Mo", "spin": "quartet", "⟨S²⟩_in_ωB97M-V": 3.756, "spins_tried": ["doublet", "quartet"], "electronic_energies_of_other_low_spins_over_this_one_kJ_per_mol": {"broken-symmetry doublet (a mixture of spins, with ⟨S²⟩ = 1.61 in ωB97M-V)": {"ωB97M-V": 59.5, "PBE0-D3(BJ)": 64.4, "r²SCAN-D4": 52.3, "ωB97M(2)": 64.7}}, "starts_relaxed": {"by the learned potential": 34, "by DFT, until clearly higher": 10}, "in_PBE0-D3(BJ)": {"bonds_to_the_centre": [{"ligand": "F", "count": 3, "distances_Å": {"Mo–F": 1.852}, "bond_order": 0.8, "relaxed_force_constant_N_per_m": 433, "ligand's_intrinsic_charge_e": -0.5}], "angles_degrees": {"F–Mo–F": [120]}, "centre's_charge_e": {"intrinsic": 1.51, "Bader": 1.95}, "centre's_intrinsic_spin_population": 2.87, "dipole_moment_D": 0.0, "highest_filled_level_eV": -7.34, "orbital_gap_eV": 4.68, "zero_point_energy_kJ_per_mol": 15.2, "entropy_at_298_K_J_per_mol_K": 312, "strongest_harmonic_infrared_bands_[cm⁻¹,km/mol]": [[149, 17], [167, 15], [697, 414]], "atoms_Å": "Mo 0.000 0.000 0.000; F -0.450 0.811 -1.603; F -1.284 -0.226 1.315; F 1.733 -0.587 0.285"}}, {"species": "O", "name": "oxygen atom", "formula": "O", "smiles": "[O]", "spin": "triplet", "⟨S²⟩_in_ωB97M-V": 2.004}], "run_times": ["search over shapes, conformers and spins, with the learned potential OrbMol-v2, 2 runs (4 to 5 atoms): 15 to 19 s each on 4 vCPUs (AMD EPYC).", "PBE0-D3(BJ) relaxations and vibrations, in the DFT code, 3 runs (1 to 5 atoms): 5 to 1,029 s each on 4 vCPUs (AMD EPYC, Intel Xeon).", "single points in four functionals, with PBE0's charges and bond orders, in the DFT code, 4 runs (1 to 5 atoms): 4 to 70 s each on 4 vCPUs (AMD EPYC).", "PBE0 single points without and with spin–orbit coupling, in the DFT code, 3 runs (1 to 5 atoms): 5 to 35 s each on 4 vCPUs (AMD EPYC).", "CCSD(T) in a triple-zeta basis, and MP2 in a quadruple-zeta one, in the DFT code, 2 runs (4 to 5 atoms): 66 to 148 s each on 8 vCPUs (AMD EPYC).", "CCSD(T) in a triple-zeta basis, and MP2 in a quadruple-zeta one, in the DFT code (1 atoms): 4 s on 4 vCPUs (AMD EPYC).", "PBE0-D3(BJ) single points of the two unrelaxed fragments, in the DFT code (4 atoms): 7 s on 4 vCPUs (AMD EPYC)."]}